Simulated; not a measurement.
{"formula": "InMoF6", "space_group": "R-3", "property": "relaxed structure and formation energy", "method": {"name": "r²SCAN+U (U = 2.7 eV on Mo)", "program": "dft", "known_error": "On oxides and halides with a U in our tests, it missed measured formation enthalpies by 0.03 eV per atom and volumes by 1% on average. Its competing phases and elements may have used any of our builds. Put on one zero, their energies agreed within 0.13 meV per atom in nine of ten, but about one magnetic run in fifty ended in another state."}, "notes": ["A learned potential took the relaxation's first steps, and DFT finished it. No distortion of lower symmetry was looked for, except any that an order of spins or orbitals brings, so the crystal may be unstable against one.", "The hull is built from a list of measured and predicted phases of these elements, in the same method. Most of those were relaxed by a learned potential and then loosely by DFT, which in a few left the potential's cell as it was.", "The energies of the metals with a U, and of O₂, F₂ and Cl₂, each have a shift that is fitted to measured formation enthalpies.", "In our tests on fluorides of Cr and Co, the method favoured the metal's higher valence by about 0.2 eV per metal atom, which bears on the energy above the hull.", "The formation energy is relative to tetragonal In, Mo's fitted energy and F₂'s fitted energy.", "The gap in r²SCAN+U may be too narrow, but a U on Mo or W can also open a gap in a crystal that is really a metal.", "r²SCAN+U can choose the wrong magnetic order, or give one to a crystal that really has none."], "caution": "Some of these results are doubtful; see the notes after them.", "structure": {"cell": {"a": 5.225, "c": 14.626}, "sites": [["In", "3a", 0, 0, 0], ["Mo", "3b", 0, 0, 0.5], ["F", "18f", 0.0018, 0.3613, 0.2501]], "relaxed_in": "r²SCAN+U (U = 2.7 eV on Mo)", "before_relaxation": {"source": "a calculated one, made by putting other elements into a structure from the Materials Project or the Crystallography Open Database and relaxing it with the learned potential PET-OMat", "space_group": "R-3", "cell": {"a": 5.357, "c": 14.992}, "sites": [["In", "3a", 0, 0, 0], ["Mo", "3b", 0, 0, 0.5], ["F", "18f", 0.0017, 0.3728, 0.2502]]}}, "values": {"formation_energy_eV_per_atom": -2.805, "energy_above_hull_meV_per_atom": 2, "band_gap_eV": 3.36, "gap_is_direct": false, "least_direct_gap_eV": 3.4, "density_g_per_cm3": 4.68, "volume_Å3_per_atom": 14.41, "magnetic_order": "ferromagnetic", "kind_of_order_is_decided_in_this_method": false, "net_moment_μB_per_formula_unit": 3.0, "dimensions_of_bonding": 3, "is_polar": false, "nearest_neighbours_Å": {"Mo–F": 2.07, "In–F": 2.08}, "neighbours": {"In": "6 F at 2.08 Å [InF₆ octahedron]", "Mo": "6 F at 2.07 Å [MoF₆ octahedron]", "F": "1 Mo at 2.07 Å and 1 In at 2.08 Å (Mo–F–In 139°)"}, "shortest_distances_of_other_pairs_Å": {"In–Mo": 3.88}, "lowest_mixture_of_other_formulas": [{"formula": "InF3", "space_group": "R-3c", "share_of_atoms": 0.5, "formation_energy_eV_per_atom": -2.82, "structure_is_from": "the Materials Project"}, {"formula": "MoF3", "space_group": "R-3c", "share_of_atoms": 0.5, "formation_energy_eV_per_atom": -2.795, "structure_is_from": "the Materials Project"}], "energy_above_that_mixture_meV_per_atom": 2}, "notes_on_the_results": {"notes": ["The lowest orders that were compared lie within 1 meV per magnetic atom of each other, so in this method the crystal would order only below about 10 K, if at all, unless other pairs of spins couple more strongly.", "Through its 6 F, In shares corners with 6 Mo. Through its 6 F, Mo shares corners with 6 In.", "Another structure of this formula, one from Alexandria in space group Fm-3m, lies 27 meV per atom above the crystal.", "The magnetic order is undecided, since the lowest states are too close to rank with confidence.", "The gap depends on the order: in r²SCAN+U and on the same k-points, another state, with opposed spins and no net moment, has a gap that is 0.12 eV wider.", "Occupations of the d shells' natural orbitals, out of 1 for each spin, with U = 2.7 eV on Mo: Mo, majority 0.98 × 3, 0.22 × 2 and minority 0.19 × 2, 0.09, 0.08 × 2.", "The band gap is indirect, from the zone-boundary point k = (0, 0.5, 1) to Γ. Both edges of the gap belong to the majority spin. The least direct gap within one spin lies at Γ. Here k is in the reciprocal axes of the conventional cell."]}, "run_times": {"relaxation_and_ground_state": ["r²SCAN+U single point, 6 runs (spin-polarised): from 6 s (8 atoms, 4×4×4 k-mesh, light settings) to 17 s (16 atoms, 32 k-points, light settings) on 4 vCPUs (AMD EPYC), summing to 68 s.", "r²SCAN+U single point, 2 runs (spin-polarised): 8 s (8 atoms, 8×8×8 k-mesh) and 15 s (16 atoms, 256 k-points) on 16 vCPUs (AMD EPYC).", "r²SCAN+U relaxation (8 atoms, 98 k-points, spin-polarised, 7 steps): 17 s on 4 vCPUs (AMD EPYC).", "r²SCAN+U single point (8 atoms, 4×4×4 k-mesh, light settings): 5 s on 4 vCPUs (AMD EPYC).", "r²SCAN+U single point with band energies, 2 runs (8 atoms, 8×8×8 k-mesh, spin-polarised): 7 s (bands at 10 k-points) and 10 s (bands at 90 k-points) on 16 vCPUs (AMD EPYC).", "Together these used 17 vCPU-minutes."]}}